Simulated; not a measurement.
{"formula": "MoRh4Ir", "space_group": "Cmmm", "property": "plasma frequency and Fermi velocity", "method": {"name": "r²SCAN", "program": "The DFT code and BoltzTraP2 26.3.1", "known_error": "In our tests on 28 metals, its plasma frequencies missed the measured ones by 13% in the median and were mostly too high, most of all in the magnets Fe and FeSn, at 1.7 and 2.6 times the measured."}, "notes": ["BoltzTraP2 interpolated the bands from 2621 irreducible k-points. The sums over the Fermi surface are at 300 K, without spin–orbit coupling. The plasma frequency is Drude's, unscreened. All electrons are taken to have one mean free path λ, which isn't calculated. Correlations that make electrons heavier are left out."], "values": {"plasma_frequency_eV": 5.57, "rms_fermi_velocity_1e5_m_per_s": 4.7, "resistivity_times_mean_free_path_1e-16_ohm_m2": 8.19, "lowest_plasma_frequency_eV": 4.76, "highest_plasma_frequency_eV": 6.16, "resistivity_times_mean_free_path_along_best_axis_1e-16_ohm_m2": 6.79, "resistivity_times_mean_free_path_along_worst_axis_1e-16_ohm_m2": 11.4}, "structure": {"cell": {"a": 3.835, "b": 11.429, "c": 3.849}, "sites": [["Mo", "2a", 0, 0, 0], ["Rh", "4i", 0, 0.3392, 0], ["Rh", "4j", 0, 0.1642, 0.5], ["Ir", "2c", 0.5, 0, 0.5]], "relaxed_in": "r²SCAN", "starting_structure": "a calculated one from the Alexandria database"}, "ground_state": {"method": "r²SCAN", "program": "dft", "energy_above_hull_meV_per_atom": 7, "magnetic_order": "none"}, "notes_on_the_results": {"notes": ["The plasma frequency is 6.16 eV along c, 5.71 along a and 4.76 along b, with a root mean square of 5.57. On their own k-mesh, these sums have 0.76 states per eV and atom at the Fermi level.", "The resistivity times λ is 6.79 × 10⁻¹⁶ Ω m² along c, 7.60 along a and 11.4 along b, with a harmonic mean of 8.19."]}, "run_times": {"this_property": ["r²SCAN single point with band energies, 4 runs (6 atoms, 540 k-points): from 14 s (bands at 156 k-points) to 24 s (bands at 320 k-points) on 4 vCPUs (AMD EPYC), summing to 75 s.", "r²SCAN single point with band energies, 4 runs (6 atoms, 540 k-points): from 9 s (bands at 375 k-points) to 15 s (bands at 1,311 k-points) on 16 vCPUs (AMD EPYC), summing to 49 s.", "BoltzTraP2, band interpolation and Boltzmann transport, 4 runs (6 atoms, 9 bands): from 7 s (156 irreducible k-points) to 50 s (2,621 irreducible k-points) on 4 vCPUs (Intel Xeon), summing to 85 s.", "Together these used 24 vCPU-minutes."]}}